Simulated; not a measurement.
{"series": "CCHOH*, on the clean faces of conductors", "what_changes": "the face", "about": "These values are gathered from the members' own records, and the series may have further members that aren't given here. A pair of members is compared in the methods that have both. The methods disagree on it if two put it in opposite orders, each by more than any stated margin, and it's otherwise too close to tell if one is within that margin. Signs are counted likewise. A percentage is null where the mean size is within the margin. Agreement between methods doesn't show that they're right.", "quantities": [{"quantity": "the energy of 2 CH4(g) + H2O(g) → CCHOH* + 4 H2(g), in eV", "methods_and_checks": ["Plane-wave PAW DFT. rev-vdW-DF2 made the structures and vibrations, from starts that learned potentials proposed, and r²SCAN+rVV10, optB88-vdW and RPBE are single points on those structures. optB88-vdW is close kin to rev-vdW-DF2, so their agreement shows little, and RPBE has no dispersion, so it binds large fragments too weakly. A star marks what is adsorbed. Each fragment is alone in its cell on a clean face, where a film that grows is crowded and rough. Energies are electronic, with no zero-point energy unless they say so. Against 9 binding energies of H, O and small molecules on Ru, Rh and Ir, derived from measurements, the mean absolute error was 0.33 eV (29% of the mean size) in rev-vdW-DF2, 0.49 (43%) in r²SCAN+rVV10, 0.33 (29%) in optB88-vdW and 0.29 (25%) in RPBE. In rev-vdW-DF2, all of them were too strong. RPBE's error is mostly that of NH₃ and two alkanes, which it binds too weakly or not at all. In rev-vdW-DF2, 7 differences between them of over 0.2 eV (0.61 on average) were 25% off, and 100% had the right sign. So rev-vdW-DF2 missed our pass mark (0.2 eV and 25%, with differences under 50% off and 85% right in sign). Trends between faces are barely tested. No measured case had a halogen, a precursor or a large ligand, or was on Mo or a compound."], "members": [{"member": "Ir(111)", "rev-vdW-DF2": 1.85, "r²SCAN+rVV10": 1.99, "optB88-vdW": 1.92, "RPBE": 2.83}, {"member": "Ru(0001)", "rev-vdW-DF2": 1.85, "r²SCAN+rVV10": 2.06, "optB88-vdW": 1.89, "RPBE": 2.81}], "agreement": {"margin": 0.05, "all methods but RPBE": {"on_each_member's_sign": {"agree": 2, "disagree": 0}, "on_each_pair's_order": {"agree": 0, "disagree": 0, "too_close_to_tell": 1}}, "all methods": {"on_each_member's_sign": {"agree": 2, "disagree": 0}, "on_each_pair's_order": {"agree": 0, "disagree": 0, "too_close_to_tell": 1}}, "r²SCAN+rVV10 against rev-vdW-DF2": {"on_each_member's_sign": {"agree": 2, "disagree": 0}, "on_each_pair's_order": {"agree": 0, "disagree": 0, "too_close_to_tell": 1}, "mean_difference": 0.175, "mean_absolute_difference_as_percent_of_the_mean_size": 9.5, "mean_absolute_difference_in_changes_between_members_as_percent_of_their_mean_size": null}, "optB88-vdW against rev-vdW-DF2": {"on_each_member's_sign": {"agree": 2, "disagree": 0}, "on_each_pair's_order": {"agree": 0, "disagree": 0, "too_close_to_tell": 1}, "mean_difference": 0.055, "mean_absolute_difference_as_percent_of_the_mean_size": 3.0, "mean_absolute_difference_in_changes_between_members_as_percent_of_their_mean_size": null}, "RPBE against rev-vdW-DF2": {"on_each_member's_sign": {"agree": 2, "disagree": 0}, "on_each_pair's_order": {"agree": 0, "disagree": 0, "too_close_to_tell": 1}, "mean_difference": 0.97, "mean_absolute_difference_as_percent_of_the_mean_size": 52.4, "mean_absolute_difference_in_changes_between_members_as_percent_of_their_mean_size": null}}}]}